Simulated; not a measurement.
{"formula": "YMnCo4", "space_group": "F-43m", "property": "Bader charges", "method": {"name": "r²SCAN, with Bader's analysis of the density", "program": "our DFT code", "known_error": "In our tests on over 100 crystals, our DFT code's and VASP's mean charges of an element differed by 0.01 e in the median, and by about 0.3 e at most, in perchlorates, where our DFT code's match a calculation with all the electrons."}, "notes": ["A Bader charge is not an oxidation state: in a salt it's usually smaller, and in an alloy it also counts how the atoms share the space.", "Our own script averages the atoms' charges, and gives any maximum of the density on a bond between two like atoms of a non-metal or metalloid to those atoms.", "Electrons between the atoms, as in an electride, count as an atom's unless the density has a maximum there.", "The remaining notes are on the crystal's structure and ground state.", "r²SCAN puts the magnetic metals Cr, Fe and Co too low in energy beside many of their compounds, so one that has been made can seem unstable, most of all where that element is among its competing phases.", "r²SCAN can give a metal moments that are too large, or that the real one lacks, and can choose the wrong order."], "structure": {"cell": {"a": 6.945}, "sites": [["Y", "4a", 0, 0, 0], ["Mn", "4c", 0.25, 0.25, 0.25], ["Co", "16e", 0.6242, 0.6242, 0.6242]], "relaxed_in": "r²SCAN", "starting_structure": "a calculated one from the Alexandria database"}, "values": {"mean_charges_e": {"Y": 1.55, "Mn": 0.4, "Co": -0.49}, "mean_basin_volumes_Å3": {"Y": 13.4, "Mn": 13.9, "Co": 14.1}}, "ground_state": {"method": "r²SCAN", "program": "our DFT code", "energy_above_hull_meV_per_atom": 32, "magnetic_order": "ferromagnetic"}, "notes_on_the_results": {"notes": ["The remaining notes are on the crystal's structure and ground state.", "The search of magnetic orders also led to another form, with space group I-4m2 and 13.95 Å³ per atom, which is 4 meV per atom lower."]}, "run_times": {"this_property": ["Our DFT code, r²SCAN single point with Bader charges (6 atoms, 1,024 k-points, spin-polarised): 36 s on 4 vCPUs (AMD EPYC)."]}}